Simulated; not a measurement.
{"formula": "NaCa2AsO", "space_group": "P4/mmm", "property": "relaxed structure and formation energy", "method": {"name": "r²SCAN", "program": "dft", "known_error": "On compounds other than oxides and halides in our tests, it missed measured formation enthalpies by 0.06 eV per atom and volumes by 1.6% on average. Its competing phases and elements may have used any of our builds. Put on one zero, their energies agreed within 0.13 meV per atom in nine of ten, but about one magnetic run in fifty ended in another state."}, "notes": ["A learned potential took the relaxation's first steps, and DFT finished it. No distortion of lower symmetry was looked for, except any that an order of spins or orbitals brings, so the crystal may be unstable against one.", "The hull is built from a list of measured and predicted phases of these elements, in the same method. Most of those were relaxed by a learned potential and then loosely by DFT, which in a few left the potential's cell as it was.", "The formation energy is relative to bcc Na, fcc Ca, black As (not its usual form) and O₂ molecules.", "Our list of phases has no other structure of this formula, so none was compared.", "The gap in r²SCAN is typically 20 to 30% too narrow, by our tests."], "structure": {"cell": {"a": 4.666, "c": 4.444}, "sites": [["Na", "1a", 0, 0, 0], ["Ca", "2e", 0, 0.5, 0.5], ["As", "1c", 0.5, 0.5, 0], ["O", "1b", 0, 0, 0.5]], "relaxed_in": "r²SCAN", "before_relaxation": {"source": "a calculated one from the Alexandria database", "space_group": "P4/mmm", "cell": {"a": 4.707, "c": 4.489}, "sites": [["Na", "1a", 0, 0, 0], ["Ca", "2e", 0, 0.5, 0.5], ["As", "1c", 0.5, 0.5, 0], ["O", "1b", 0, 0, 0.5]]}}, "values": {"formation_energy_eV_per_atom": -1.873, "energy_above_hull_meV_per_atom": 50, "cohesive_energy_eV_per_atom": 4.06, "band_gap_eV": 1.3, "gap_is_direct": true, "least_direct_gap_eV": 1.3, "density_g_per_cm3": 3.33, "volume_Å3_per_atom": 19.35, "magnetic_order": "none", "dimensions_of_bonding": 3, "is_polar": false, "nearest_neighbours_Å": {"Na–O": 2.22, "Ca–O": 2.33, "Ca–As": 3.22}, "neighbours": {"Na": "2 O at 2.22 Å (180° apart), 8 Ca at 3.22 Å and 4 As at 3.30 Å [NaO₂As₄ octahedron, uneven bonds]", "Ca": "2 O at 2.33 Å (180° apart), 4 Na at 3.22 Å and 4 As at 3.22 Å [CaO₂As₄ octahedron]", "As": "8 Ca at 3.22 Å and 4 Na at 3.30 Å", "O": "2 Na at 2.22 Å and 4 Ca at 2.33 Å"}, "shortest_distances_of_other_pairs_Å": {"Ca–Ca": 3.3}, "lowest_mixture_of_other_formulas": [{"formula": "NaCaAs", "space_group": "Pnma", "share_of_atoms": 0.6, "formation_energy_eV_per_atom": -1.058, "structure_is_from": "our own calculations"}, {"formula": "CaO", "space_group": "Fm-3m", "share_of_atoms": 0.4, "formation_energy_eV_per_atom": -3.219, "structure_is_from": "the Materials Project"}], "energy_above_that_mixture_meV_per_atom": 50}, "notes_on_the_results": {"notes": ["Through its 4 As and 2 O, Na shares faces with 8 Ca, edges with 4 Na, and corners with 6 Na (Na–O/As–Na 180°) and 16 Ca. Through its 4 As and 2 O, Ca shares faces with 4 Na and 4 Ca, edges with 4 Ca, and corners with 8 Na and 14 Ca (Ca–O/As–Ca 118 to 180°).", "No moments survive from a start with parallel spins.", "The band gap is direct, at Γ."]}, "run_times": {"relaxation_and_ground_state": ["The learned potential PET-MAD, first guess at the structure, which DFT may not use (5 atoms): 8 s on 4 vCPUs (AMD EPYC).", "r²SCAN single point, 2 runs (5 atoms): 9 s (5×5×5 k-mesh, spin-polarised) and 10 s (384 k-points) on 4 vCPUs (Intel Xeon).", "r²SCAN relaxation (5 atoms, 5×5×5 k-mesh, 5 steps): 7 s on 4 vCPUs (Intel Xeon).", "r²SCAN single point with band energies, 2 runs (5 atoms, 5×5×5 k-mesh): 7 s (bands at 3 k-points) and 10 s (bands at 88 k-points) on 4 vCPUs (Intel Xeon).", "Together these used 3.4 vCPU-minutes."]}}